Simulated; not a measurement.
{"formula": "YF3", "space_group": "P6_3/mmc", "property": "refractive index and optical absorption", "method": {"name": "r²SCAN by independent particles, moved to HSE06's gap, without excitons, local fields, phonons or spin–orbit coupling", "program": "dft", "known_error": "In our tests on 54 crystals with direct gaps over 1.2 eV, it missed the refractive index measured below the gap by 3% on average, while Abbe numbers were about a quarter too high, and absorption near the edge was often only half the measured."}, "notes": ["The onsets rest on HSE06's gap, which is too narrow in such halides, and leave out excitons, which lower a real edge and so take back part of that error. In our tests on five, that gap lay from 1.5 eV under the measured edge of absorption to 0.3 above it.", "Coordinates of k are in the reciprocal axes of the conventional cell.", "The remaining notes are on the crystal's structure and ground state.", "The gap of a halide in r²SCAN is typically 25 to 35% too narrow, by our tests."], "structure": {"cell": {"a": 3.921, "c": 6.934}, "sites": [["Y", "2c", "1/3", "2/3", 0.25], ["F", "2b", 0, 0, 0.25], ["F", "4f", "1/3", "2/3", 0.5772]], "relaxed_in": "r²SCAN", "starting_structure": "a calculated one from the Open Quantum Materials Database"}, "values": {"refractive_index_at_long_wavelengths": 1.59, "electronic_permittivity": 2.53, "refractive_index_at_589_nm": 1.6, "birefringence_at_long_wavelengths": 0.004, "birefringence_at_589_nm": 0.004, "abbe_number": 96, "onset_of_direct_absorption_at_1_per_μm_eV": 9.9, "onset_above_band_gap_eV": 0.11, "onset_of_direct_absorption_at_10_per_μm_eV": 10.01, "direct_absorption_at_589_nm_per_μm": 0, "efficiency_of_an_ideal_solar_cell_0.5_μm_thick_by_direct_absorption_percent": 0.0}, "measured": ["Measured on YF3 (Pnma): electronic permittivity 2.397 (along b, 295 K, polarized infrared reflectance).", "Measured on YF3 (Pnma): electronic permittivity 2.453 (along c, 295 K, polarized infrared reflectance).", "Measured on YF3 (Pnma): refractive index 1.46 (at 2500 nm)."], "ground_state": {"method": "r²SCAN", "program": "dft", "energy_above_hull_meV_per_atom": 67, "magnetic_order": "none"}, "notes_on_the_results": {"notes": ["Every transition is moved up by 1.55 eV, which makes the least direct gap 9.90 eV, as in HSE06. The band gap in HSE06 is 9.79 eV, and without phonons nothing is absorbed between the two.", "The transition across r²SCAN's least direct gap, at a point near k = (0.3, 0.3, 0), is weak: its Kane energy 2|p|²/m is 0.73 eV, as a mean over polarisations (1.1 across c and 0.00 along c). The first transition at that point whose mean Kane energy is 1 eV or more lies 0.81 eV higher.", "Some polarisation reaches 1 per μm at 9.90 eV, and at 10.10 eV all of them do, a spread of 0.20 eV. By axis, it is first reached at 9.90 eV across c and 10.10 eV along c.", "Up to 17 eV, the mean ε₂, smoothed by 0.1 eV, has peaks of 3.9 at 11.0 eV, 4.3 at 12.1 eV and 3.9 at 13.3 eV.", "The remaining notes are on the crystal's structure and ground state.", "The crystal lies 67 meV per atom above another structure of this formula, a measured one (COD 4124705) in space group Pnma."]}, "run_times": {"this_property": ["HSE06 single point with band energies (8 atoms, 75 k-points, bands at 8 k-points): 7 s on 16 vCPUs (AMD EPYC).", "r²SCAN single point with independent-particle optics (8 atoms, 196 k-points, 69 bands, k·p interpolation between the k-points): 23 s on 4 vCPUs (AMD EPYC).", "r²SCAN single point with independent-particle optics (8 atoms, 196 k-points, 1 k-point for the optics, 29 empty bands): 6 s on 4 vCPUs (AMD EPYC).", "Together these used 3.8 vCPU-minutes."]}}